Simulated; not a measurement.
{"formula": "ZnCrSnSe4", "space_group": "Imma", "property": "plasma frequency and Fermi velocity", "method": {"name": "r²SCAN", "program": "The DFT code and BoltzTraP2 26.3.1", "known_error": "In our tests on 28 metals, its plasma frequencies missed the measured ones by 13% in the median and were mostly too high, most of all in the magnets Fe and FeSn, at 1.7 and 2.6 times the measured."}, "notes": ["BoltzTraP2 interpolated the bands from 280 irreducible k-points. The sums over the Fermi surface are at 300 K, without spin–orbit coupling. The plasma frequency is Drude's, unscreened. All electrons are taken to have one mean free path λ, which isn't calculated. Correlations that make electrons heavier are left out.", "These are the figures of the magnetic order that is given, and can change much with that order.", "The remaining notes are on the crystal's structure and ground state.", "Without a U, r²SCAN can turn an insulating sulfide or selenide with moments into a metal, as r²SCAN did GaV₄S₈ in our tests, though most such metals had no gap in HSE06 either.", "r²SCAN can give a metal moments that are too large, or that the real one lacks, and can choose the wrong order."], "structure": {"cell": {"a": 7.733, "b": 7.726, "c": 10.929}, "sites": [["Zn", "4e", 0, 0.25, 0.629], ["Cr", "4c", 0.25, 0.25, 0.25], ["Sn", "4a", 0, 0, 0], ["Se", "8h", 0, 0.0235, 0.2516], ["Se", "8i", 0.2464, 0.25, 0.4834]], "relaxed_in": "r²SCAN", "starting_structure": "a calculated one from the Alexandria database"}, "values": {"plasma_frequency_eV": 2.51, "rms_fermi_velocity_1e5_m_per_s": 3.83, "resistivity_times_mean_free_path_1e-16_ohm_m2": 32.5, "lowest_plasma_frequency_eV": 2.47, "highest_plasma_frequency_eV": 2.59, "resistivity_times_mean_free_path_along_best_axis_1e-16_ohm_m2": 29.7, "resistivity_times_mean_free_path_along_worst_axis_1e-16_ohm_m2": 34.2, "spin_polarisation_of_current_percent": 6}, "ground_state": {"method": "r²SCAN", "program": "dft", "energy_above_hull_meV_per_atom": 81, "magnetic_order": "ferromagnetic"}, "notes_on_the_results": {"notes": ["The plasma frequency is 2.59 eV along c, 2.47 along a and 2.47 along b, with a root mean square of 2.51.", "The resistivity times λ is 29.7 × 10⁻¹⁶ Ω m² along b, 34.0 along c and 34.2 along a, with a harmonic mean of 32.5.", "The mean plasma frequency is 1.83 eV for the majority spin and 1.72 eV for the minority spin, which add in squares. In these sums the two spins have 0.26 and 0.12 states per eV and atom, with root-mean-square velocities of 3.35 and 4.74 × 10⁵ m/s. With one relaxation time, the current's spin polarisation is 6%, in favour of the majority spin."]}, "run_times": {"this_property": ["r²SCAN single point with band energies, 5 runs (14 atoms, 384 k-points, spin-polarised): from 45 s (bands at 46 k-points) to 2.1 min (bands at 320 k-points) on 16 vCPUs (AMD EPYC), summing to 6.8 min.", "BoltzTraP2, band interpolation and Boltzmann transport, 3 runs (14 atoms, 7 bands): from 3 s (46 irreducible k-points) to 4 s (280 irreducible k-points) on 4 vCPUs (AMD EPYC), summing to 11 s.", "Together these used 1.8 vCPU-hours."]}}